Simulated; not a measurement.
{"formula": "Bi2MnTe4", "space_group": "R-3m", "property": "effective masses", "method": {"name": "r²SCAN+rVV10 without spin–orbit coupling or phonons, as the bare bands' conductivity masses, averaged over each edge's carriers at 300 K", "program": "The DFT code and BoltzTraP2 26.3.1", "known_error": "We have no test on magnets, whose masses depend strongly on the functional."}, "notes": ["A carrier's mass is the harmonic mean over directions.", "The distance to the next band is the least at one k-point, among the states within 0.1 eV of the edge.", "The moments are held in their order, which a real crystal may have lost at 300 K. Another order, even of nearly the same energy, can halve or double a heavy mass.", "The remaining notes are on the crystal's structure and ground state.", "Without spin–orbit coupling, the gap in r²SCAN+rVV10 of a compound of Pb, Bi or Po can be far wider than the real one, as it is in PbTe and Bi₂Te₃.", "With spin–orbit coupling a gap in r²SCAN+rVV10 is usually too narrow, so it needn't be nearer the real one than the gap without.", "r²SCAN+rVV10 can choose the wrong magnetic order, or give one to a crystal that really has none."], "caution": "Some of these results are doubtful; see the notes after them.", "structure": {"cell": {"a": 4.311, "c": 41.716}, "sites": [["Bi", "6c", 0, 0, 0.4217], ["Mn", "3a", 0, 0, 0], ["Te", "6c", 0, 0, 0.1299], ["Te", "6c", 0, 0, 0.2963]], "relaxed_in": "r²SCAN+rVV10", "starting_structure": "a measured one from the Crystallography Open Database"}, "values": {"electron_mass_mₑ": 0.4, "electron_masses_by_direction_mₑ": {"in the ab plane": 0.31, "along c": 1.0}, "electron_density_of_states_mass_mₑ": 1.1, "effective_density_of_conduction_states_at_300_K_per_cm3": 2.7e+19, "distance_to_the_next_conduction_band_of_its_spin_eV": 0.22, "hole_mass_mₑ": 0.65, "hole_masses_by_direction_mₑ": {"in the ab plane": 0.66, "along c": 0.63}, "hole_density_of_states_mass_mₑ": 0.69, "effective_density_of_valence_states_at_300_K_per_cm3": 1.4e+19, "distance_to_the_next_valence_band_of_its_spin_eV": 0.03}, "ground_state": {"method": "r²SCAN+rVV10", "program": "dft", "energy_above_hull_meV_per_atom": 14, "magnetic_order": "antiferromagnetic"}, "notes_on_the_results": {"notes": ["Spin–orbit coupling, which is left out, takes much of r²SCAN+rVV10's gap, so the real masses may be far from these, and even several times lighter.", "The magnetic cell is twice as large as the crystal's primitive cell. That folds the bands, so the next band can be the same one, brought from another wavevector."]}, "run_times": {"this_property": ["r²SCAN+rVV10 single point with band energies, 6 runs (14 atoms, 100 k-points, spin-polarised): from 25 s (bands at 21 k-points) to 5.4 min (bands at 320 k-points) on 16 vCPUs (AMD EPYC), summing to 13 min.", "BoltzTraP2, band interpolation and Boltzmann transport (14 atoms, 16 bands, 615 irreducible k-points): 17 s on 4 vCPUs (Intel Xeon).", "Together these used 3.5 vCPU-hours."]}}